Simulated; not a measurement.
{"formula": "Y2PtAgAl4", "space_group": "Amm2", "property": "optical response and colour of a metal", "method": {"name": "r²SCAN", "program": "dft", "known_error": "In our tests on 21 metals, its reflectance near 633 nm missed the measured one by 4 percentage points in the median, but by 19 to 28 in copper, TiN and AuAl₂, and in an earlier test by 38 in VN."}, "notes": ["The spectrum is that of independent particles, without local fields or spin–orbit coupling. The free electrons' damping isn't calculated, but taken as 0.1 eV. The transitions between bands are smeared by 0.1 eV, and their lifetimes, which would smooth peaks and dips, are left out.", "A reflectance is a flat surface's at normal incidence, and the colour is that of its mirror reflection in daylight. They and ε are means over polarisations. The film is free-standing and has that mean ε, and the sunlight is AM1.5G. The sphere is far smaller than the wavelength, and a value for a range is a mean over photon energy.", "The lowest plasmon is taken as the first energy at which ε₁ rises through zero with an ε₂ under 2, or under 5 if that zero is sharp. The strongest peak of energy loss can lie far higher. Over 8 eV ε₁ often grazes zero, so the plasmon can be many eV wide, and another zero could have counted. Its energy hasn't been tested against measurement."], "values": {"unscreened_plasma_energy_of_free_electrons_eV": 3.32, "least_unscreened_plasma_energy_over_polarisations_eV": 2.24, "polarisation_of_plasmon_and_onset": "along b", "lowest_plasmon_eV": 14.35, "interband_onset_eV": null, "reflectance_percent": {"450 nm": 53, "550 nm": 55, "633 nm": 56, "650 nm": 56}, "permittivity_at_633_nm": {"ε1": 0.97, "ε2": 24}, "interband_ε2": {"0.5 eV": 24, "0.75 eV": 21, "1 eV": 27, "1.25 eV": 32, "1.5 eV": 28, "2 eV": 23, "3 eV": 13, "5 eV": 8.5}, "colour_CIELAB": {"L*": 79, "a*": 1, "b*": 2, "C*": 2}, "sunlight_absorbed_by_an_opaque_piece_percent": 45, "daylight_through_a_10_nm_film_percent": 21, "width_of_hyperbolic_range_eV": 0.0, "absorption_of_a_small_sphere_in_water_um2_per_um3": {"400 to 700 nm": 15, "700 to 1350 nm": 4.3}, "mean_interband_ε2_from_800_to_2500_nm": 26}, "structure": {"cell": {"a": 6.828, "b": 4.364, "c": 10.29}, "sites": [["Y", "2a", 0, 0, 0], ["Y", "2b", 0.5, 0, 0.1523], ["Pt", "2a", 0, 0, 0.2831], ["Ag", "2b", 0.5, 0, 0.8678], ["Al", "4c", 0.192, 0, 0.7123], ["Al", "4c", 0.2986, 0, 0.4388]], "relaxed_in": "r²SCAN", "starting_structure": "a calculated one from the Open Quantum Materials Database"}, "ground_state": {"method": "r²SCAN", "program": "dft", "energy_above_hull_meV_per_atom": 28, "magnetic_order": "none"}, "notes_on_the_results": {"notes": ["The free electrons' plasma energy is 3.32 eV (2.2 along a, 3.9 along b and 3.5 along c). The plasmon is given for light polarised along b, where the crystal conducts best. That polarisation's ε₁ first rises through zero at 0.80 eV, but with an ε₂ of 23 that is too damped to count as a plasmon. The lowest zero that is sharp, or has little loss, is the plasmon at 14.35 eV.", "Up to 8 eV, the mean ε₂ of the transitions between bands has a local peak of 31 at 1.3 eV. For light polarised along b, the ε₂ of the transitions between bands is already over 1 at 0.3 eV, the lowest energy that is looked at, so no onset is given. A clear window, in which it stays under 1 just above the plasmon, is looked for only where the plasmon lies under 5 eV.", "At 633 nm, depending on the polarisation, it reflects 56% along a, 53% along b and 58% along c, a contrast of 5 points.", "The absorption of a small sphere of it in water has no strong, clear peak between 0.5 and 5 eV, but rises to 62 μm² per μm³ by 5 eV. The sphere's plasmon needs ε₁ near −3.5 and a small ε₂.", "From 2.63 eV to 4.34 eV, ε₁ is negative for one polarisation and positive for another, and that is the widest of several such stretches. But to count as hyperbolic it has to be larger in size than ε₂ in both, and no such range is 0.05 eV wide. Within that stretch it comes nearest at 3.42 eV, where ε is −4.0 + 13i along a, 3.5 + 11i along b and −2.9 + 9.3i along c."]}, "run_times": {"this_property": ["r²SCAN single point with independent-particle optics (8 atoms, 480 k-points, 240-point k-mesh for the optics, 96 bands, k·p interpolation between the k-points): 75 s on 4 vCPUs (AMD EPYC)."]}}